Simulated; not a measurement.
{"material": "ScAg2", "space_group": "I4/mmm (139)", "method": "Plane-wave PAW DFT in our DFT code, on a perfect, fully ordered crystal, which may really be disordered, or stable only at another pressure or temperature. The main method, r²SCAN, relaxed it at 0 K within its space group, and searched its primitive cell for a lower electronic or magnetic state. Its Fermi surface is in r²SCAN, PBEsol, LAK (the meta-GGA of Lebeda, Aschebrock and Kümmel), HSE06 and r²SCAN with spin–orbit coupling, all from that structure and any moments, with no further search. Spin–orbit coupling is left out unless it's named. The interpolated bands were cut into sheets at a row of energies, for a thermal mean at 295 K, and Chambers's formula was summed over the electrons' semiclassical orbits on them, without magnetic breakdown. Except in any section on phonons, the scattering isn't calculated. Every state is assumed to have either the same mean free path λ or the same relaxation time, whose size then cancels from the weak-field Hall coefficient.", "definitions": "The Hall tensor R is that of E = (R B) × J, and is negative for electrons. Its mean is a third of its trace. The Hall density is 1/|eR|, from that mean, and counts the carriers only for a single round pocket. ρλ is the resistivity times an equal path, and its mean is that of the mean conductivity. The Hall mobility is the size of the mean R over the mean resistivity, so in an anisotropic metal it mixes directions. It's left out where the anisotropy is extreme, or puts it above the mobility for every choice of axes. The ballistic conductance is per area of the named plane. x lies along a, y in the plane of a and b, and z at right angles to both.", "tests": "Our tests, as shares of a Hall tensor's largest component (or of 0.5e-10 m³/C, if that is more), for assumed scattering: in the main method, finer meshes and sheets moved about 4,000 metals' tensors at 0 K by a median 0.3%, about one in 100 by over 10%, and the worst by 56%. Our own sum over the triangles stands in for the orbits where the usual sheets failed, where ρλ differs over tenfold between directions, or where the tensors at 0 and 295 K lie very far apart. In PBEsol, VASP with BoltzTraP2 repeated 131 cells of up to 8 atoms within a median 2.5% for equal paths and 5% for equal times, though a tenth were over about 20% off, and the worst 73%. The finer settings moved the mean transverse magnetoresistance at 100 T nm by a median 0.3% of itself and up to 20%, where it's over 0.001%. HSE06's k-mesh is twice as coarse as the others', and neither it nor the phonons' meshes were tested.", "lab_check": "Our Hall coefficients missed their lab check, which was fixed beforehand for equal paths. In 15 nonmagnetic compounds at room temperature, two of them silicides and none an aluminide, the main method's differed from the measured ones by a median 59%, with one sign wrong, and 5 of 14 elements' signs were wrong too. For equal times the compounds' differed by 57%, with no sign wrong. With the phonons' own scattering they differed by 39%, with no sign wrong, in the 14 that gave a value. Most of the measurements are of films or were read off figures, and three doubtful ones were left out. Other studies of three of our worst misses, which we looked for only afterwards, differ from those used by up to tenfold and lie nearer to ours, so these figures may overstate our errors up to twofold.", "series": ["The Ag–Sc system: Hall coefficients", "Crystals in I4/mmm with 2 Ag and 1 X in the primitive cell: Hall coefficients", "Crystals in I4/mmm with 1 Sc and 2 X in the primitive cell: Hall coefficients"], "doubts": ["Some of these results are doubtful; see the notes after them."], "with_the_phonons'_scattering": {"method": "The linearised Boltzmann equation was solved at 295 K, at each functional's own 0 K lattice and without spin–orbit coupling, with harmonic phonons and their couplings from density-functional perturbation theory. It leaves out thermal expansion, anharmonicity, defects and all other scattering. The mean free path is ρλ over the resistivity, averaged over three axes.", "by_method": {"r²SCAN": {"Hall_coefficient_1e-10_m3_C": {"field along a": -2.54, "field along c": 1.75, "mean": -1.11}, "resistivity_uohm_cm": {"along a": 8.81, "along c": 9.61, "mean": 9.07}, "mean_free_path_nm": 18.1, "Hall_mobility_cm2_V_s": 12.0, "cell_lengths_A": [3.533, 3.533, 8.917]}, "PBEsol": {"Hall_coefficient_1e-10_m3_C": {"field along a": -2.28, "field along c": 1.68, "mean": -0.962}, "resistivity_uohm_cm": {"along a": 8.77, "along c": 9.51, "mean": 9.0}, "mean_free_path_nm": 17.7, "Hall_mobility_cm2_V_s": 11.0, "cell_lengths_A": [3.503, 3.503, 8.807]}, "RPBE": {"Hall_coefficient_1e-10_m3_C": {"field along a": -2.66, "field along c": 1.48, "mean": -1.28}, "resistivity_uohm_cm": {"along a": 9.66, "along c": 9.37, "mean": 9.56}, "mean_free_path_nm": 17.3, "Hall_mobility_cm2_V_s": 13.0, "cell_lengths_A": [3.612, 3.612, 9.088]}}, "the_resistivity's_lab_check": "This method missed its lab check. At room temperature the main method differed from the measured phonon-limited resistivities of 10 compounds by a factor of 1.6 on average (7 too low). Studies of one compound can differ by 70%. It differed from 16 less certain values, most of which include defects' resistance, by a factor of 1.9 on average (15 too low)."}, "Hall_coefficient_at_295_K_for_assumed_scattering_1e-10_m3_C": {"r²SCAN": {"equal_mean_free_paths": {"field along a": -1.55, "field along c": 3.2, "mean": 0.031}, "equal_relaxation_times": {"field along a": -3.17, "field along c": 1.28, "mean": -1.69}}, "PBEsol": {"equal_mean_free_paths": {"field along a": -1.58, "field along c": 3.11, "mean": -0.017}, "equal_relaxation_times": {"field along a": -2.99, "field along c": 1.23, "mean": -1.58}}, "LAK": {"equal_mean_free_paths": {"field along a": -1.67, "field along c": 3.24, "mean": -0.031}, "equal_relaxation_times": {"field along a": -3.12, "field along c": 1.33, "mean": -1.64}}, "HSE06": {"equal_mean_free_paths": {"field along a": -1.72, "field along c": 3.33, "mean": -0.038}, "equal_relaxation_times": {"field along a": -3.75, "field along c": 1.24, "mean": -2.09}}, "r²SCAN with spin–orbit coupling": {"equal_mean_free_paths": {"field along a": -1.56, "field along c": 3.21, "mean": 0.031}, "equal_relaxation_times": {"field along a": -3.1, "field along c": 1.28, "mean": -1.64}}}, "its_mean_for_equal_paths": {"sign": "It's within 0.05e-10 m³/C of zero in at least one method, so its sign is unsure.", "range_across_methods_1e-10_m3_C": 0.069}, "by_band_in_r²SCAN_for_equal_paths": {"about": "The bands near the Fermi level, upwards in energy, but for those with next to no part. Two that a screw axis sticks together on a face of the zone count as one.", "bands": [{"percent_of_the_conductivity": 0.0, "part_of_the_mean_Hall_coefficient_1e-10_m3_C": 0.007}, {"percent_of_the_conductivity": 100.0, "part_of_the_mean_Hall_coefficient_1e-10_m3_C": 0.023}]}, "magnetoresistance": {"about": "The rise of the resistivity in a field, in % and to no finer than 0.001, for equal paths. It depends only on the field times the path. A mean is over fields and currents along x, y and z. These values have no lab check.", "transverse_mean": {"r²SCAN": {"100 T nm": 0.43, "1000 T nm": 18.0}, "PBEsol": {"100 T nm": 0.47, "1000 T nm": 18.0}, "LAK": {"100 T nm": 0.4, "1000 T nm": 17.0}, "HSE06": {"100 T nm": 0.41, "1000 T nm": 17.0}, "r²SCAN with spin–orbit coupling": {"100 T nm": 0.42, "1000 T nm": 18.0}}, "longitudinal_mean": {"r²SCAN": {"100 T nm": 0.23, "1000 T nm": 10.0}, "PBEsol": {"100 T nm": 0.24, "1000 T nm": 11.0}, "LAK": {"100 T nm": 0.22, "1000 T nm": 9.9}, "HSE06": {"100 T nm": 0.24, "1000 T nm": 10.0}, "r²SCAN with spin–orbit coupling": {"100 T nm": 0.23, "1000 T nm": 10.0}}, "in_r²SCAN_at_100_T_nm": {"field along x": {"current along x": 0.21, "current along y": 0.35, "current along z": 0.67}, "field along y": {"current along x": 0.35, "current along y": 0.21, "current along z": 0.67}, "field along z": {"current along x": 0.26, "current along y": 0.26, "current along z": 0.27}}}, "Fermi_surface": {"r²SCAN": {"rho_lambda_1e-16_ohm_m2": {"along a": 16.0, "along c": 17.3, "mean": 16.4}, "mean_speed_1e5_m_s": 6.57, "ballistic_conductance_1e15_S_m2": {"(001)": 0.414, "(100)": 0.439, "(110)": 0.482, "(101)": 0.452, "(111)": 0.474}}, "PBEsol": {"rho_lambda_1e-16_ohm_m2": {"along a": 15.8, "along c": 16.6, "mean": 16.1}, "mean_speed_1e5_m_s": 6.14, "ballistic_conductance_1e15_S_m2": {"(001)": 0.429, "(100)": 0.446, "(110)": 0.486, "(101)": 0.461, "(111)": 0.48}}, "LAK": {"rho_lambda_1e-16_ohm_m2": {"along a": 16.1, "along c": 17.3, "mean": 16.5}, "mean_speed_1e5_m_s": 6.6, "ballistic_conductance_1e15_S_m2": {"(001)": 0.414, "(100)": 0.434, "(110)": 0.48, "(101)": 0.449, "(111)": 0.471}}, "HSE06": {"rho_lambda_1e-16_ohm_m2": {"along a": 16.0, "along c": 18.7, "mean": 16.8}, "mean_speed_1e5_m_s": 7.83, "ballistic_conductance_1e15_S_m2": {"(001)": 0.392, "(100)": 0.432, "(110)": 0.483, "(101)": 0.444, "(111)": 0.472}}, "r²SCAN with spin–orbit coupling": {"rho_lambda_1e-16_ohm_m2": {"along a": 16.0, "along c": 17.5, "mean": 16.5}, "mean_speed_1e5_m_s": 6.55, "ballistic_conductance_1e15_S_m2": {"(001)": 0.411, "(100)": 0.438, "(110)": 0.482, "(101)": 0.451, "(111)": 0.474}}}, "at_0_K": {"Hall_coefficient_1e-10_m3_C": {"r²SCAN": {"equal_mean_free_paths": {"field along a": -1.54, "field along c": 3.19, "mean": 0.035}, "equal_relaxation_times": {"field along a": -3.12, "field along c": 1.28, "mean": -1.66}}}, "largest_change_of_a_component_with_finer_meshes_and_sheets_in_r²SCAN": {"equal_mean_free_paths": {"1e-10_m3_C": 0.0, "percent_of_the_largest_component": 0.0}, "equal_relaxation_times": {"1e-10_m3_C": 0.002, "percent_of_the_largest_component": 0.1}}}, "copper_calculated_likewise": {"Hall_coefficient_at_295_K_1e-10_m3_C": {"with_the_phonons'_scattering": {"r²SCAN": -0.399, "PBEsol": -0.389, "RPBE": -0.477}, "equal_mean_free_paths": {"r²SCAN": -0.357, "PBEsol": -0.358, "LAK": -0.35, "HSE06": -0.375}, "equal_relaxation_times": {"r²SCAN": -0.452, "PBEsol": -0.453, "LAK": -0.444, "HSE06": -0.472}}, "transverse_magnetoresistance_at_100_T_nm_percent": {"r²SCAN": 0.027, "PBEsol": 0.027, "LAK": 0.027, "HSE06": 0.028}}, "structure_in_r²SCAN": {"conventional_cell": {"lengths_A": [3.5334, 3.5334, 8.9167], "angles_deg": [90.0, 90.0, 90.0]}, "primitive_vectors_A": [[-1.7667, 1.7667, 4.4583], [1.7667, -1.7667, 4.4583], [1.7667, 1.7667, -4.4583]], "fractional_sites": [["Sc", 0.0, 0.0, 0.0], ["Ag", 0.3331, 0.3331, 0.0], ["Ag", 0.6669, 0.6669, 0.0]]}, "notes_on_the_results": {"doubts": ["The mean Hall coefficient's sign depends on the scattering: r²SCAN's for equal paths is the opposite of that for equal times and the phonons' own scattering in r²SCAN, PBEsol and RPBE, and so may be wrong."]}, "run_times": ["r²SCAN relaxation of the crystal, with a search for lower electronic states, in our DFT code (3 atoms): 128 s on 32 vCPUs (AMD EPYC).", "r²SCAN Fermi sheets at 295 K, with their orbits in a magnetic field, in our DFT code (3 atoms): 93 s on 16 vCPUs (Intel Xeon).", "r²SCAN Fermi sheets at 0 K, with their orbits in a magnetic field, in our DFT code, 2 runs (3 atoms): 13 to 45 s each on 16 vCPUs (AMD EPYC, Intel Xeon).", "PBEsol Fermi sheets at 295 K, with their orbits in a magnetic field, in our DFT code (3 atoms): 26 s on 16 vCPUs (AMD EPYC 9R45).", "LAK Fermi sheets at 295 K, with their orbits in a magnetic field, in our DFT code (3 atoms): 48 s on 16 vCPUs (Intel Xeon).", "HSE06 Fermi sheets at 295 K, with their orbits in a magnetic field, in our DFT code (3 atoms): 61 s on 16 vCPUs (Intel Xeon).", "r²SCAN with spin–orbit coupling Fermi sheets at 295 K, with their orbits in a magnetic field, in our DFT code (3 atoms): 128 s on 16 vCPUs (AMD EPYC 9755).", "r²SCAN phonons and their Hall coefficient, in our DFT code (3 atoms): 1,324 s on 32 vCPUs (Intel Xeon).", "PBEsol relaxation of the crystal, with a search for lower electronic states, in our DFT code (3 atoms): 112 s on 32 vCPUs (AMD EPYC).", "PBEsol phonons and their Hall coefficient, in our DFT code (3 atoms): 525 s on 32 vCPUs (AMD EPYC).", "RPBE relaxation of the crystal, with a search for lower electronic states, in our DFT code (3 atoms): 106 s on 32 vCPUs (AMD EPYC).", "RPBE phonons and their Hall coefficient, in our DFT code (3 atoms): 946 s on 32 vCPUs (AMD EPYC 9755)."]}